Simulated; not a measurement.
{"formula": "Zn2GaCr3Te8", "space_group": "R-3m", "property": "surface energy and work function", "of": {"face": "(1 0 -1 1)", "termination": "half a plane of Cr, with Zn at 0.81 Å beneath it as cut"}, "method": {"name": "r²SCAN+rVV10 on a slab", "program": "dft", "known_error": "In our r²SCAN tests on four faces of Fe and Ni, work functions were 0.25 to 1.0 eV too low, and Fe's mean surface energy matched measurement; other magnets' are untested."}, "notes": ["The slab was started in the crystal's magnetic order, and no other was tried at the face.", "The surface stress is rough: in our test on one face of a metal, it went from 0.8 to 1.9 N/m with the mesh and the thickness.", "The moments are sizes, for each element's outermost atoms, however deep those lie. Each is within a sphere whose radius is about 0.4 of its atom's shortest bond, so a change in that bond at the face changes the value by that alone.", "The cut leaves half of one plane on each side, and a face that ends in a whole plane can have very different values.", "The cut breaks 5.3 Cr–Te (2.73 to 2.76 Å) and 3.6 Zn–Te (2.63 Å) bonds per nm², for the two new faces together.", "The slab is bare and stoichiometric. A learned potential (PET-OMat) chose its cut and starting positions, from which r²SCAN+rVV10 relaxed it. A reconstruction may have been missed, and no other thickness was tried.", "The values leave out spin–orbit coupling.", "The remaining notes are on the crystal's structure and ground state.", "The ground state's band edges weren't searched for again with spin–orbit coupling, so its gap with that may be too wide. The ground state's two gaps alone don't show whether spin–orbit coupling has inverted the bands.", "r²SCAN+rVV10 can give a metal moments that are too large, or that the real one lacks, and can choose the wrong order."], "caution": "Some of these results are doubtful; see the notes after them.", "structure": {"cell": {"a": 8.078, "c": 19.641}, "sites": [["Zn", "6c", 0, 0, 0.377], ["Ga", "3a", 0, 0, 0], ["Cr", "9d", 0.5, 0, 0.5], ["Te", "6c", 0, 0, 0.2417], ["Te", "18h", 0.156, 0.844, 0.0884]], "relaxed_in": "r²SCAN+rVV10", "starting_structure": "a calculated one, made by putting other elements into a structure from the Materials Project or the Crystallography Open Database and relaxing it with the learned potential PET-OMat", "slab": {"atoms": 56, "thickness_A": 13.2, "surface_cell": {"a": 8.08, "b": 13.9, "gamma": 90.0}}}, "values": {"surface_energy_J_per_m2": 0.7, "work_function_eV": 4.76, "tensile_surface_stress_averaged_over_directions_N_per_m": -0.1, "outer_atoms_move_out_from_slab_middle_A": {"Cr": -0.28}, "moment_within_spheres_of_topmost_atoms_μB": {"Cr": 3.8}, "their_moment_within_spheres_in_the_crystal_μB": {"Cr": 3.12}}, "ground_state": {"method": "r²SCAN+rVV10", "program": "dft", "energy_above_hull_meV_per_atom": 37, "magnetic_order": "antiferromagnetic"}, "notes_on_the_results": {"notes": ["Relaxing moves Zn atoms by up to 1.2 Å, so the values are of a face that has rearranged, and may no longer end as it was cut.", "Another cut of this face gives 0.74 J/m², as the mean of its two sides.", "The remaining notes are on the crystal's structure and ground state.", "The ground state's bands, in r²SCAN+rVV10, touch or overlap only slightly, and that functional can close a real gap."]}, "run_times": {"this_property": ["The learned potential PET-OMat, first guess at the structure, which DFT may not use (28 atoms): 7 s on 4 vCPUs (AMD EPYC).", "The learned potential PET-OMat, screening and relaxations of candidate slabs, 3 runs (at most 96 atoms): from 67 s (1 face) to 3.3 min (9 faces) on 16 vCPUs, summing to 5.8 min.", "r²SCAN+rVV10 relaxation in a fixed cell, 5 runs (spin-polarised, cell with vacuum): from 29 s (28 atoms, 25 k-points, 4 steps) to 23 min (56 atoms, 15 k-points, 9 steps) on 16 vCPUs, summing to 36 min.", "r²SCAN+rVV10 single point, 9 runs (spin-polarised): from 32 s (28 atoms, 49 k-points, cell with vacuum) to 7.7 min (56 atoms, 28 k-points, cell with vacuum) on 16 vCPUs, summing to 25 min.", "Together these used 18 vCPU-hours.", "These runs were for 5 cuts of its faces together."]}}